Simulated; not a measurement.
{"material": "amorphous Al₂Si₂O₇ on InGaAs₂", "family": "amorphous insulators on silicon, germanium and other cubic channels", "design": {"channel": "InGaAs2", "host": "Si", "guest": "Al", "share": 0.5, "nitrogen": 0}, "what": "one periodic stack of amorphous Al₂Si₂O₇ and InGaAs₂(001), with two interfaces", "formula": "Al30Ga24In24As40O117Si30", "method": "A stack is periodic, with two abrupt interfaces on InGaAs₂(001), and has no native oxide, interlayer, hydrogen or fixed charge. Both of the channel's faces end in Ga and In. The insulator has just enough extra anions to take the electrons of the faces' cut bonds. The channel is an unstrained, ordered cell of eight atoms, and not a random alloy. The insulator was melted and quenched between the faces by the learned potential PET-MAD, with every mass set to 25 u, under restraints that keep the channel whole, its back bonds free of anions, the anions apart and the film unpolarised. Then r²SCAN relaxed it for up to about eight steps at one k-point, with the channel's inner planes held, and lined up the two sides by the potentials at their atoms. The insulator's edges are medians over 6 cells of the glass alone, which PET-MAD quenched and r²SCAN relaxed. They are from PBE0 with 1/ε∞ of exact exchange, in one snapshot of PET-MAD's zero-point and 300 K vibrations. The channel's edges are HSE06's at r²SCAN's lattice, with the valence edge raised as spin–orbit coupling raises r²SCAN's. The code is our DFT code, but for the channel's lattice and spin–orbit shift and the glass's ε∞, which are VASP's.", "check_against_measurements": {"summary": "This method failed its check, against internal photoemission from one group on 12 channels and photoemission from seven groups on silicon. Between channels, a change in the insulator's conduction edge over the channel's valence edge was 0.68 eV off (root mean square), where 0.5 was allowed and predicting no change gives 0.70. A change of insulator was 0.69 eV off for electrons, against 0.64, and 0.87 for holes, against 0.92. Without silica, both were about twice as far off as predicting no change. Against internal photoemission, the conduction edges of insulators other than silica lay 0.5 eV too low on silicon, on average, and 0.5 eV too high on germanium. Barriers for holes were 0.7 eV too high on average, and Al₂O₃'s and HfO₂'s on silicon 0.9 to 2.3 eV too high. Nine of the alloy channels weren't compared, SiGe among them. The channel's gap, which the barrier for electrons subtracts, is unchecked, as are the density, the permittivity and the bonds.", "properties": {}}, "caveats": ["The potential feels no long-range field, and it sets where the ions near the interface end up, and so the interface's dipole. Melting eight pairs again in r²SCAN moved their mean barriers by up to 0.7 eV, and the standard errors leave that out.", "A stack has a gap if r²SCAN gives it over 0.3 eV at its one k-point. The others are averaged in, and the mean is unsound if they are the majority.", "By our own rule, a cell is partly crystallised if its cations' strongest Bragg peak is over half a perfect crystal's. Glassy ones have 0.15 to 0.4 of it, and some lie between.", "The hybrid's gaps of these glasses can miss those of real films by about 2 eV either way. Silica's is 9.9 eV against a measured 8.9 (Afanas'ev and Stesmans, 2000)."], "against_photoemission": "This very pair wasn't compared. In the check's Al₂O₃ on InGaAs₂, the insulator's conduction edge over the channel's valence edge is 0.27 eV below one group's measured value, and the barrier for holes is 1.33 eV above what follows from that group's gap of the insulator. This design may miss by another amount.", "this_stack": {"electron_barrier_ev": 4.761, "hole_barrier_ev": 3.273, "r2scan_gap_at_one_k_point_ev": 1.094}, "mean_of_all_stacks": {"electron_barrier_ev": 4.324, "hole_barrier_ev": 3.711, "percent_with_a_gap": 100.0}, "partly_crystallised": false, "strongest_bragg_peak_of_the_cations": 0.166, "mean_atom_of_the_channel_faces": {"bonds_to_insulator_anions": 2.188, "bonds_to_insulator_cations": 0.438, "bonds_along_the_face": 0.0, "share_with_under_four_bonds": 0.125}, "largest_force_left_ev_angstrom": 0.061, "quench_ps": 13.8, "structure_from_learned_potential": {"lattice_angstrom": [[11.782, 0.0, 0.0], [0.0, 11.782, 0.0], [0.0, 0.0, 34.795]], "sites_fractional": [["Ga", 0.0114, 0.0318, 0.4199], ["In", 0.283, 0.2483, 0.4201], ["Ga", 0.0234, 0.524, 0.4176], ["In", 0.2395, 0.7481, 0.4162], ["Ga", 0.5295, 0.007, 0.4149], ["In", 0.7437, 0.2499, 0.433], ["Ga", 0.4935, 0.4864, 0.4139], ["In", 0.7152, 0.7463, 0.442], ["As", 0.1214, 0.3706, 0.381], ["As", 0.3956, 0.1169, 0.3772], ["As", 0.1082, 0.8863, 0.3807], ["As", 0.3921, 0.6356, 0.3785], ["As", 0.6195, 0.3601, 0.3793], ["As", 0.8747, 0.1392, 0.3826], ["As", 0.6299, 0.8619, 0.3813], ["As", 0.8754, 0.6411, 0.3878], ["Ga", 0.0006, 0.2567, 0.3391], ["In", 0.2493, 0.9984, 0.3371], ["Ga", 0.9935, 0.7482, 0.34], ["In", 0.2494, 0.5015, 0.3394], ["Ga", 0.5039, 0.2509, 0.3359], ["In", 0.7531, 0.003, 0.339], ["Ga", 0.5056, 0.7551, 0.3368], ["In", 0.7538, 0.5029, 0.3417], ["As", 0.1151, 0.125, 0.2963], ["As", 0.385, 0.375, 0.2963], ["As", 0.1151, 0.625, 0.2963], ["As", 0.385, 0.875, 0.2963], ["As", 0.6151, 0.125, 0.2963], ["As", 0.885, 0.375, 0.2963], ["As", 0.6151, 0.625, 0.2963], ["As", 0.885, 0.875, 0.2963], ["Ga", 0.0, 0.0, 0.2539], ["In", 0.25, 0.25, 0.2539], ["Ga", 0.0, 0.5, 0.2539], ["In", 0.25, 0.75, 0.2539], ["Ga", 0.5, 0.0, 0.2539], ["In", 0.75, 0.25, 0.2539], ["Ga", 0.5, 0.5, 0.2539], ["In", 0.75, 0.75, 0.2539], ["As", 0.1151, 0.375, 0.2116], ["As", 0.385, 0.125, 0.2116], ["As", 0.1151, 0.875, 0.2116], ["As", 0.385, 0.625, 0.2116], ["As", 0.6151, 0.375, 0.2116], ["As", 0.885, 0.125, 0.2116], ["As", 0.6151, 0.875, 0.2116], ["As", 0.885, 0.625, 0.2116], ["Ga", 0.0, 0.25, 0.1693], ["In", 0.25, 0.0, 0.1693], ["Ga", 0.0, 0.75, 0.1693], ["In", 0.25, 0.5, 0.1693], ["Ga", 0.5, 0.25, 0.1693], ["In", 0.75, 0.0, 0.1693], ["Ga", 0.5, 0.75, 0.1693], ["In", 0.75, 0.5, 0.1693], ["As", 0.1151, 0.125, 0.127], ["As", 0.385, 0.375, 0.127], ["As", 0.1151, 0.625, 0.127], ["As", 0.385, 0.875, 0.127], ["As", 0.6151, 0.125, 0.127], ["As", 0.885, 0.375, 0.127], ["As", 0.6151, 0.625, 0.127], ["As", 0.885, 0.875, 0.127], ["Ga", 0.9956, 0.0127, 0.0823], ["In", 0.2459, 0.2561, 0.0812], ["Ga", 0.9983, 0.5021, 0.0881], ["In", 0.2431, 0.7582, 0.0853], ["Ga", 0.5014, 0.0015, 0.0852], ["In", 0.7534, 0.2444, 0.084], ["Ga", 0.4943, 0.503, 0.087], ["In", 0.7481, 0.7529, 0.0864], ["As", 0.1025, 0.3935, 0.042], ["As", 0.391, 0.1246, 0.04], ["As", 0.1273, 0.8983, 0.0403], ["As", 0.3658, 0.6178, 0.044], ["As", 0.6248, 0.3943, 0.0475], ["As", 0.8778, 0.1257, 0.0352], ["As", 0.6166, 0.8734, 0.0434], ["As", 0.9014, 0.641, 0.0476], ["Ga", 0.9755, 0.2914, 0.9965], ["In", 0.2872, 0.9798, 0.992], ["Ga", 0.0119, 0.7708, 0.0028], ["In", 0.1895, 0.5596, 0.9999], ["Ga", 0.5337, 0.2478, 0.0105], ["In", 0.7615, 0.9669, 0.9925], ["Ga", 0.4772, 0.7503, 0.0093], ["In", 0.7734, 0.5162, 0.0067], ["O", 0.3197, 0.8529, 0.5408], ["O", 0.5279, 0.0412, 0.8348], ["O", 0.3767, 0.4053, 0.4347], ["O", 0.3017, 0.9367, 0.7681], ["Si", 0.4748, 0.3431, 0.8039], ["O", 0.6732, 0.232, 0.4859], ["O", 0.9804, 0.2456, 0.6411], ["O", 0.1434, 0.8492, 0.896], ["Si", 0.5312, 0.7125, 0.6438], ["Al", 0.1533, 0.5786, 0.482], ["Al", 0.6168, 0.9562, 0.507], ["O", 0.5525, 0.2612, 0.7137], ["Si", 0.1087, 0.5286, 0.8508], ["O", 0.9289, 0.7495, 0.7617], ["Al", 0.109, 0.7155, 0.9142], ["O", 0.2801, 0.5062, 0.4912], ["O", 0.8961, 0.1231, 0.7337], ["Si", 0.1922, 0.816, 0.5305], ["O", 0.1334, 0.9192, 0.5069], ["Al", 0.3371, 0.5237, 0.537], ["Si", 0.5718, 0.5762, 0.5712], ["O", 0.7331, 0.5258, 0.8118], ["Al", 0.339, 0.3607, 0.4839], ["Si", 0.789, 0.0522, 0.718], ["O", 0.7668, 0.6993, 0.7138], ["Al", 0.9453, 0.6061, 0.6172], ["Al", 0.6023, 0.5341, 0.7924], ["O", 0.2206, 0.5421, 0.5645], ["O", 0.3997, 0.8465, 0.9737], ["O", 0.5996, 0.4393, 0.4872], ["O", 0.9608, 0.7551, 0.6258], ["Al", 0.438, 0.4695, 0.6375], ["Si", 0.8181, 0.8032, 0.7419], ["O", 0.6565, 0.4731, 0.9592], ["O", 0.1208, 0.1709, 0.7046], ["Al", 0.909, 0.4052, 0.4837], ["Al", 0.0948, 0.1466, 0.654], ["Al", 0.5304, 0.1626, 0.4953], ["O", 0.4356, 0.0901, 0.7316], ["Al", 0.786, 0.5472, 0.5423], ["O", 0.4958, 0.8732, 0.7392], ["O", 0.8079, 0.6081, 0.9501], ["Si", 0.5444, 0.5421, 0.9437], ["O", 0.5887, 0.6498, 0.7592], ["Si", 0.6533, 0.6269, 0.7165], ["Al", 0.6667, 0.3472, 0.5215], ["O", 0.5609, 0.8722, 0.5598], ["O", 0.6223, 0.916, 0.956], ["Al", 0.0184, 0.056, 0.719], ["O", 0.1469, 0.2689, 0.8271], ["O", 0.3021, 0.5163, 0.6353], ["O", 0.2457, 0.075, 0.9474], ["O", 0.774, 0.0637, 0.9391], ["O", 0.7643, 0.0951, 0.6743], ["O", 0.537, 0.8142, 0.8201], ["O", 0.7584, 0.2922, 0.919], ["O", 0.2139, 0.5007, 0.9475], ["Si", 0.3858, 0.9518, 0.7325], ["O", 0.4766, 0.4405, 0.6837], ["Si", 0.5604, 0.4009, 0.7165], ["Al", 0.512, 0.8291, 0.9391], ["Si", 0.0217, 0.381, 0.6466], ["O", 0.3422, 0.4258, 0.8922], ["Al", 0.9732, 0.7204, 0.8073], ["Si", 0.0242, 0.0011, 0.506], ["O", 0.1532, 0.2208, 0.8996], ["O", 0.8762, 0.3989, 0.9741], ["O", 0.3714, 0.185, 0.5763], ["Si", 0.193, 0.5174, 0.6084], ["O", 0.99, 0.5735, 0.8272], ["O", 0.5567, 0.2574, 0.5418], ["Al", 0.7917, 0.4484, 0.9319], ["O", 0.8348, 0.9179, 0.7165], ["O", 0.7812, 0.8707, 0.5776], ["Si", 0.8535, 0.7332, 0.9374], ["Al", 0.4259, 0.941, 0.5573], ["O", 0.2105, 0.1298, 0.6262], ["O", 0.4596, 0.5948, 0.5475], ["O", 0.0956, 0.3808, 0.6864], ["O", 0.6799, 0.0658, 0.7451], ["Al", 0.5654, 0.1476, 0.7506], ["O", 0.1982, 0.2995, 0.4749], ["O", 0.1154, 0.7015, 0.9695], ["O", 0.1214, 0.1383, 0.435], ["O", 0.411, 0.7668, 0.6384], ["O", 0.6695, 0.4884, 0.7137], ["O", 0.582, 0.0496, 0.4604], ["O", 0.8375, 0.0843, 0.5956], ["O", 0.9962, 0.0411, 0.6651], ["Si", 0.6918, 0.1781, 0.9332], ["Al", 0.8167, 0.3026, 0.8692], ["O", 0.8472, 0.7189, 0.8391], ["Si", 0.2082, 0.358, 0.7989], ["Si", 0.4446, 0.2962, 0.5658], ["O", 0.0906, 0.8062, 0.8185], ["O", 0.7976, 0.4272, 0.4476], ["Al", 0.8278, 0.8466, 0.8638], ["O", 0.6552, 0.4716, 0.5601], ["Al", 0.5862, 0.1762, 0.8464], ["Si", 0.3183, 0.4209, 0.937], ["O", 0.8254, 0.4605, 0.8814], ["O", 0.4233, 0.1599, 0.6496], ["O", 0.1073, 0.6215, 0.6205], ["Al", 0.6751, 0.9675, 0.9106], ["O", 0.3698, 0.9819, 0.6056], ["O", 0.9687, 0.2794, 0.4682], ["Si", 0.0784, 0.2833, 0.8673], ["O", 0.1925, 0.486, 0.8162], ["O", 0.6675, 0.6763, 0.5645], ["Si", 0.342, 0.1184, 0.6159], ["O", 0.5524, 0.5349, 0.898], ["O", 0.5364, 0.419, 0.7631], ["O", 0.9492, 0.244, 0.8666], ["O", 0.1803, 0.8382, 0.6378], ["O", 0.1485, 0.6104, 0.4319], ["Al", 0.5792, 0.8057, 0.7724], ["O", 0.93, 0.4809, 0.6451], ["O", 0.188, 0.7102, 0.5007], ["O", 0.0754, 0.1305, 0.5098], ["O", 0.3029, 0.2907, 0.7057], ["O", 0.7225, 0.8313, 0.7732], ["Al", 0.471, 0.4424, 0.8706], ["O", 0.4718, 0.3742, 0.6019], ["O", 0.5262, 0.8839, 0.8928], ["O", 0.4893, 0.0349, 0.523], ["O", 0.2958, 0.2925, 0.9536], ["O", 0.4903, 0.4842, 0.8225], ["O", 0.1165, 0.7876, 0.5682], ["O", 0.3423, 0.332, 0.7936], ["Si", 0.6631, 0.808, 0.5816], ["Si", 0.8201, 0.996, 0.561], ["Si", 0.0924, 0.7658, 0.6136], ["O", 0.6248, 0.2002, 0.973], ["O", 0.1558, 0.9967, 0.8346], ["O", 0.7275, 0.0294, 0.5292], ["O", 0.9435, 0.9744, 0.5416], ["Al", 0.8746, 0.1088, 0.6425], ["O", 0.6132, 0.12, 0.8998], ["Al", 0.8385, 0.5648, 0.8428], ["O", 0.4105, 0.2281, 0.4757], ["Si", 0.6944, 0.5113, 0.4656], ["O", 0.6458, 0.8296, 0.4847], ["O", 0.9517, 0.9219, 0.863], ["Si", 0.0891, 0.2147, 0.4736], ["O", 0.5355, 0.6801, 0.9578], ["O", 0.0727, 0.4197, 0.8761], ["O", 0.1568, 0.6242, 0.8783], ["O", 0.9564, 0.9849, 0.4656], ["O", 0.5596, 0.6695, 0.6862], ["O", 0.6328, 0.7878, 0.6266], ["O", 0.494, 0.3026, 0.8519], ["Si", 0.1929, 0.1999, 0.943], ["O", 0.4344, 0.471, 0.96], ["O", 0.7621, 0.6016, 0.4928], ["O", 0.3727, 0.3748, 0.5352], ["O", 0.0784, 0.9681, 0.7507], ["O", 0.9618, 0.7083, 0.9119], ["O", 0.0848, 0.2173, 0.9712], ["Si", 0.5642, 0.9171, 0.8478], ["O", 0.5347, 0.5861, 0.6185], ["O", 0.017, 0.5068, 0.4752], ["O", 0.7038, 0.935, 0.8595], ["O", 0.3336, 0.9418, 0.6898], ["Si", 0.0868, 0.8991, 0.8568], ["Al", 0.414, 0.2011, 0.6962], ["Si", 0.1701, 0.2997, 0.7144], ["O", 0.816, 0.4011, 0.5231], ["O", 0.8792, 0.816, 0.9763], ["Al", 0.3188, 0.8795, 0.6453], ["O", 0.7722, 0.8158, 0.9115], ["O", 0.5417, 0.224, 0.7924], ["O", 0.7166, 0.2415, 0.8421], ["O", 0.6245, 0.5828, 0.4328], ["Al", 0.1664, 0.9401, 0.7878], ["O", 0.8901, 0.5847, 0.5726], ["O", 0.1487, 0.3436, 0.7575], ["O", 0.1164, 0.4031, 0.6129]]}, "structure_after_r2scan": {"lattice_angstrom": [[11.782, 0.0, 0.0], [0.0, 11.782, 0.0], [0.0, 0.0, 34.795]], "sites_fractional": [["Ga", 0.0146, 0.0244, 0.4192], ["In", 0.2858, 0.2361, 0.4197], ["Ga", 0.0248, 0.5124, 0.4164], ["In", 0.2348, 0.7442, 0.4274], ["Ga", 0.5329, 0.996, 0.4132], ["In", 0.7422, 0.2428, 0.4311], ["Ga", 0.4918, 0.4835, 0.4131], ["In", 0.7215, 0.735, 0.4401], ["As", 0.1235, 0.3611, 0.3805], ["As", 0.3997, 0.1095, 0.3758], ["As", 0.1126, 0.8753, 0.3828], ["As", 0.3864, 0.6384, 0.3817], ["As", 0.6182, 0.3564, 0.3783], ["As", 0.8775, 0.1345, 0.3824], ["As", 0.6327, 0.8528, 0.3795], ["As", 0.8789, 0.6358, 0.3879], ["Ga", 0.9995, 0.253, 0.3386], ["In", 0.2464, 0.9934, 0.338], ["Ga", 0.995, 0.7468, 0.3403], ["In", 0.2494, 0.5021, 0.341], ["Ga", 0.5017, 0.2487, 0.3355], ["In", 0.7521, 0.0012, 0.3392], ["Ga", 0.5007, 0.7507, 0.3373], ["In", 0.7524, 0.5011, 0.342], ["As", 0.1151, 0.125, 0.2963], ["As", 0.385, 0.375, 0.2963], ["As", 0.1151, 0.625, 0.2963], ["As", 0.385, 0.875, 0.2963], ["As", 0.6151, 0.125, 0.2963], ["As", 0.885, 0.375, 0.2963], ["As", 0.6151, 0.625, 0.2963], ["As", 0.885, 0.875, 0.2963], ["Ga", 0.0, 0.0, 0.2539], ["In", 0.25, 0.25, 0.2539], ["Ga", 0.0, 0.5, 0.2539], ["In", 0.25, 0.75, 0.2539], ["Ga", 0.5, 0.0, 0.2539], ["In", 0.75, 0.25, 0.2539], ["Ga", 0.5, 0.5, 0.2539], ["In", 0.75, 0.75, 0.2539], ["As", 0.1151, 0.375, 0.2116], ["As", 0.385, 0.125, 0.2116], ["As", 0.1151, 0.875, 0.2116], ["As", 0.385, 0.625, 0.2116], ["As", 0.6151, 0.375, 0.2116], ["As", 0.885, 0.125, 0.2116], ["As", 0.6151, 0.875, 0.2116], ["As", 0.885, 0.625, 0.2116], ["Ga", 0.0, 0.25, 0.1693], ["In", 0.25, 0.0, 0.1693], ["Ga", 0.0, 0.75, 0.1693], ["In", 0.25, 0.5, 0.1693], ["Ga", 0.5, 0.25, 0.1693], ["In", 0.75, 0.0, 0.1693], ["Ga", 0.5, 0.75, 0.1693], ["In", 0.75, 0.5, 0.1693], ["As", 0.1151, 0.125, 0.127], ["As", 0.385, 0.375, 0.127], ["As", 0.1151, 0.625, 0.127], ["As", 0.385, 0.875, 0.127], ["As", 0.6151, 0.125, 0.127], ["As", 0.885, 0.375, 0.127], ["As", 0.6151, 0.625, 0.127], ["As", 0.885, 0.875, 0.127], ["Ga", 0.9958, 0.0113, 0.0817], ["In", 0.2471, 0.2537, 0.0808], ["Ga", 0.0001, 0.5, 0.087], ["In", 0.2439, 0.757, 0.0848], ["Ga", 0.5024, 0.9998, 0.0846], ["In", 0.7538, 0.2437, 0.0835], ["Ga", 0.4956, 0.5011, 0.0865], ["In", 0.7493, 0.7516, 0.0858], ["As", 0.1021, 0.3871, 0.0407], ["As", 0.3918, 0.122, 0.0391], ["As", 0.1268, 0.8954, 0.0395], ["As", 0.3631, 0.6121, 0.0436], ["As", 0.6246, 0.3925, 0.0456], ["As", 0.8756, 0.1218, 0.0344], ["As", 0.6139, 0.8689, 0.0425], ["As", 0.9022, 0.6384, 0.0466], ["Ga", 0.9701, 0.2866, 0.9951], ["In", 0.2883, 0.9754, 0.9913], ["Ga", 0.0124, 0.7663, 0.0012], ["In", 0.1879, 0.5548, 0.9987], ["Ga", 0.5336, 0.2456, 0.0085], ["In", 0.7589, 0.9593, 0.9913], ["Ga", 0.4747, 0.7434, 0.0084], ["In", 0.7722, 0.5159, 0.0047], ["O", 0.3242, 0.836, 0.5371], ["O", 0.5236, 0.0279, 0.8335], ["O", 0.38, 0.3929, 0.4331], ["O", 0.3005, 0.9144, 0.7649], ["Si", 0.4689, 0.3276, 0.803], ["O", 0.6729, 0.2189, 0.4838], ["O", 0.9799, 0.2277, 0.6391], ["O", 0.1395, 0.8362, 0.8934], ["Si", 0.5314, 0.6949, 0.6423], ["Al", 0.1587, 0.5607, 0.48], ["Al", 0.6186, 0.9399, 0.5061], ["O", 0.5497, 0.245, 0.7125], ["Si", 0.1047, 0.5149, 0.8492], ["O", 0.9253, 0.7323, 0.7605], ["Al", 0.1063, 0.7036, 0.9125], ["O", 0.2901, 0.4978, 0.4895], ["O", 0.8947, 0.1037, 0.733], ["Si", 0.1961, 0.8043, 0.5264], ["O", 0.1377, 0.9114, 0.5052], ["Al", 0.3383, 0.5077, 0.5367], ["Si", 0.5725, 0.5582, 0.5709], ["O", 0.728, 0.5119, 0.8104], ["Al", 0.3436, 0.3494, 0.4826], ["Si", 0.7864, 0.0347, 0.7173], ["O", 0.763, 0.6813, 0.7131], ["Al", 0.9474, 0.5892, 0.6153], ["Al", 0.5968, 0.518, 0.7913], ["O", 0.2099, 0.5248, 0.5583], ["O", 0.3994, 0.8405, 0.9729], ["O", 0.6011, 0.4265, 0.4855], ["O", 0.9641, 0.7391, 0.6208], ["Al", 0.4389, 0.4495, 0.6357], ["Si", 0.814, 0.7855, 0.7411], ["O", 0.6514, 0.4624, 0.9577], ["O", 0.1183, 0.1548, 0.7034], ["Al", 0.9109, 0.3943, 0.4827], ["Al", 0.0942, 0.129, 0.6528], ["Al", 0.5308, 0.1479, 0.4935], ["O", 0.4356, 0.0704, 0.7296], ["Al", 0.785, 0.5317, 0.5414], ["O", 0.4967, 0.8545, 0.7367], ["O", 0.7986, 0.6043, 0.9494], ["Si", 0.539, 0.5308, 0.9424], ["O", 0.5835, 0.6333, 0.7581], ["Si", 0.6487, 0.6102, 0.7158], ["Al", 0.6667, 0.3326, 0.5197], ["O", 0.5637, 0.8549, 0.5572], ["O", 0.6226, 0.9016, 0.9548], ["Al", 0.0177, 0.0393, 0.7181], ["O", 0.1368, 0.2569, 0.8241], ["O", 0.3043, 0.4928, 0.6265], ["O", 0.2362, 0.0674, 0.9474], ["O", 0.7726, 0.0517, 0.9379], ["O", 0.7627, 0.0786, 0.6735], ["O", 0.5322, 0.8009, 0.8188], ["O", 0.7537, 0.2797, 0.9181], ["O", 0.212, 0.4982, 0.9459], ["Si", 0.3862, 0.9321, 0.73], ["O", 0.4695, 0.4251, 0.6827], ["Si", 0.5546, 0.385, 0.7154], ["Al", 0.5101, 0.818, 0.9381], ["Si", 0.0221, 0.363, 0.6437], ["O", 0.3364, 0.4144, 0.8909], ["Al", 0.9704, 0.7047, 0.8061], ["Si", 0.0262, 0.9917, 0.5053], ["O", 0.1521, 0.2062, 0.8964], ["O", 0.8711, 0.3941, 0.9729], ["O", 0.3696, 0.17, 0.5749], ["Si", 0.1892, 0.4976, 0.6029], ["O", 0.9852, 0.558, 0.826], ["O", 0.5566, 0.241, 0.5397], ["Al", 0.7846, 0.4357, 0.9308], ["O", 0.8285, 0.8995, 0.7152], ["O", 0.7831, 0.8512, 0.5751], ["Si", 0.8513, 0.7264, 0.9365], ["Al", 0.4288, 0.9242, 0.5553], ["O", 0.2108, 0.1101, 0.6251], ["O", 0.459, 0.5797, 0.5481], ["O", 0.1028, 0.3622, 0.6819], ["O", 0.6776, 0.0505, 0.7445], ["Al", 0.5624, 0.1317, 0.7499], ["O", 0.1999, 0.2923, 0.4748], ["O", 0.1159, 0.697, 0.9682], ["O", 0.1261, 0.1296, 0.4349], ["O", 0.4108, 0.7468, 0.6349], ["O", 0.6641, 0.4721, 0.712], ["O", 0.5824, 0.037, 0.4589], ["O", 0.8375, 0.0638, 0.5952], ["O", 0.9953, 0.024, 0.6642], ["Si", 0.6886, 0.1643, 0.9321], ["Al", 0.8113, 0.29, 0.8682], ["O", 0.8443, 0.7042, 0.8381], ["Si", 0.2028, 0.3451, 0.7968], ["Si", 0.4463, 0.2793, 0.5648], ["O", 0.0907, 0.7888, 0.8157], ["O", 0.8, 0.4177, 0.4463], ["Al", 0.8247, 0.8349, 0.8609], ["O", 0.6546, 0.4542, 0.5585], ["Al", 0.5815, 0.1626, 0.8455], ["Si", 0.3123, 0.4124, 0.9358], ["O", 0.8192, 0.4482, 0.8804], ["O", 0.4253, 0.1409, 0.6476], ["O", 0.1101, 0.604, 0.6172], ["Al", 0.6752, 0.9524, 0.9092], ["O", 0.3713, 0.9648, 0.603], ["O", 0.972, 0.2695, 0.4669], ["Si", 0.0736, 0.27, 0.8654], ["O", 0.1874, 0.4729, 0.8142], ["O", 0.6687, 0.6577, 0.5633], ["Si", 0.3423, 0.1005, 0.6143], ["O", 0.5459, 0.523, 0.8966], ["O", 0.5306, 0.4039, 0.7617], ["O", 0.944, 0.2321, 0.8657], ["O", 0.1833, 0.8233, 0.6309], ["O", 0.1558, 0.5894, 0.4293], ["Al", 0.5759, 0.7889, 0.7714], ["O", 0.9328, 0.4653, 0.6437], ["O", 0.1938, 0.7072, 0.4911], ["O", 0.0766, 0.121, 0.5094], ["O", 0.3032, 0.2698, 0.7037], ["O", 0.7193, 0.8133, 0.7728], ["Al", 0.4657, 0.4284, 0.8695], ["O", 0.4798, 0.3539, 0.601], ["O", 0.5252, 0.8708, 0.8917], ["O", 0.4911, 0.0193, 0.5214], ["O", 0.2848, 0.2858, 0.9526], ["O", 0.4852, 0.4687, 0.8213], ["O", 0.12, 0.7603, 0.562], ["O", 0.3364, 0.3167, 0.7925], ["Si", 0.6644, 0.7901, 0.5799], ["Si", 0.8225, 0.9779, 0.5599], ["Si", 0.0951, 0.7473, 0.6083], ["O", 0.623, 0.1856, 0.9724], ["O", 0.1565, 0.9794, 0.8309], ["O", 0.7314, 0.0118, 0.5275], ["O", 0.9478, 0.9595, 0.541], ["Al", 0.8735, 0.0905, 0.642], ["O", 0.6102, 0.1055, 0.8989], ["Al", 0.8333, 0.5507, 0.8415], ["O", 0.4109, 0.2148, 0.4739], ["Si", 0.6961, 0.5004, 0.4646], ["O", 0.6427, 0.8158, 0.4814], ["O", 0.9503, 0.9063, 0.8585], ["Si", 0.0922, 0.2062, 0.4734], ["O", 0.5294, 0.6689, 0.9567], ["O", 0.0712, 0.4061, 0.8749], ["O", 0.1519, 0.612, 0.8763], ["O", 0.9593, 0.9761, 0.4648], ["O", 0.5573, 0.6554, 0.685], ["O", 0.6322, 0.7712, 0.6247], ["O", 0.4883, 0.2878, 0.8512], ["Si", 0.1845, 0.1921, 0.941], ["O", 0.4303, 0.458, 0.9588], ["O", 0.7643, 0.5888, 0.4923], ["O", 0.3745, 0.3602, 0.5346], ["O", 0.0774, 0.9468, 0.748], ["O", 0.9597, 0.695, 0.9121], ["O", 0.0717, 0.2139, 0.9665], ["Si", 0.5605, 0.904, 0.8465], ["O", 0.5376, 0.5669, 0.618], ["O", 0.0193, 0.4966, 0.4746], ["O", 0.7005, 0.9221, 0.8571], ["O", 0.3353, 0.9218, 0.6868], ["Si", 0.086, 0.8841, 0.8537], ["Al", 0.4145, 0.1811, 0.6944], ["Si", 0.171, 0.2828, 0.7123], ["O", 0.8155, 0.3866, 0.5213], ["O", 0.8786, 0.8103, 0.975], ["Al", 0.3204, 0.8609, 0.6422], ["O", 0.774, 0.8102, 0.9096], ["O", 0.5365, 0.2093, 0.7912], ["O", 0.7116, 0.2279, 0.8411], ["O", 0.6273, 0.5738, 0.4321], ["Al", 0.1654, 0.9169, 0.785], ["O", 0.8914, 0.5649, 0.5712], ["O", 0.1475, 0.3327, 0.7544], ["O", 0.1112, 0.3852, 0.6081]]}, "definitions": "The barrier for holes is the channel's valence edge less the insulator's, and that for electrons is the insulator's conduction edge less the channel's. By our own rule, the glass's valence edge passes over one filled level for every 20 anions, which in oxides usually puts it 0.2 to 0.7 eV under the highest, and with nitrogen can put it further. Its conduction edge passes over up to as many empty levels that are spread over fewer than ten atoms.", "run_times": ["r²SCAN and HSE06 on the channel's crystal in our DFT code (8 atoms): 279 s on 16 vCPUs (AMD EPYC).", "melt, quench and vibrations of the glass with PET-MAD, 6 runs (121 atoms): 1,973 to 2,787 s each on 4 vCPUs (AMD EPYC).", "r²SCAN relaxation of the glass in our DFT code, 6 runs (121 atoms): 88 to 274 s each on 16 vCPUs (AMD EPYC).", "levels of the glass in our DFT code, once with HSE06 and twice with dielectric-dependent PBE0, 6 runs (121 atoms): 221 to 248 s each on 16 vCPUs (AMD EPYC).", "melt and quench of the insulator on the channel with PET-MAD, 10 runs (265 atoms): 901 to 1,931 s each on 16 vCPUs (AMD EPYC, Intel Xeon).", "r²SCAN relaxation of the stack in our DFT code, 10 runs (265 atoms): 220 to 509 s each on 16 vCPUs (AMD EPYC, Intel Xeon)."]}